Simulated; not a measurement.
{"formula": "Y2Pd3Ga5", "space_group": "Ibam", "property": "Bader charges", "method": {"name": "r²SCAN, with Bader's analysis of the density", "program": "our DFT code", "known_error": "In our tests on over 100 crystals, our DFT code's and VASP's mean charges of an element differed by 0.01 e in the median, and by about 0.3 e at most, in perchlorates, where our DFT code's match a calculation with all the electrons."}, "notes": ["Sites are numbered by element in the order of the structure's list, and are given only where an element's atoms differ by 0.05 e or more.", "A Bader charge is not an oxidation state: in a salt it's usually smaller, and in an alloy it also counts how the atoms share the space.", "Our own script averages the atoms' charges, and gives any maximum of the density on a bond between two like atoms of a non-metal or metalloid to those atoms.", "Electrons between the atoms, as in an electride, count as an atom's unless the density has a maximum there."], "values": {"mean_charges_e": {"Y": 1.73, "Pd": -1.02, "Ga": -0.08}, "charges_of_unlike_sites_e": {"Pd1": -0.75, "Pd2": -1.15, "Ga1": 0.12, "Ga2": -0.08, "Ga3": -0.18}, "mean_basin_volumes_Å3": {"Y": 16.2, "Pd": 21.2, "Ga": 17.2}}, "structure": {"cell": {"a": 10.124, "b": 12.653, "c": 5.684}, "sites": [["Y", "8j", 0.2266, 0.3609, 0], ["Pd", "4a", 0, 0, 0.25], ["Pd", "8j", 0.0952, 0.6444, 0], ["Ga", "4b", 0.5, 0, 0.25], ["Ga", "8g", 0, 0.2086, 0.25], ["Ga", "8j", 0.168, 0.0982, 0]], "relaxed_in": "r²SCAN", "starting_structure": "a calculated one from the Alexandria database"}, "ground_state": {"method": "r²SCAN", "program": "our DFT code", "energy_above_hull_meV_per_atom": 0, "magnetic_order": "none"}, "run_times": {"this_property": ["Our DFT code, r²SCAN single point with Bader charges (20 atoms, 288 k-points): 55 s on 16 vCPUs (Intel Xeon)."]}}